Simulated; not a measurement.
{"formula": "LiAlSi2O6", "space_group": "C2/c", "property": "the elastic constants, and the bulk, shear and Young's moduli, in a hybrid", "method": {"name": "small strains in a hybrid, starting from the crystal as relaxed in PBE0", "program": "dft", "run_in": "PBE0", "as_run": ["The DFT code strained the relaxed crystal in PBE0. Its stresses are corrected for a coarse k-mesh by runs of r²SCAN."], "in_general": "The crystal is strained slightly along each independent direction, in the hybrid that relaxed it and its own magnetic order. Each cell's atoms are relaxed on a coarse k-mesh, and r²SCAN's change of stress on a fine one corrects for that, except in a magnetic or correlated insulator, or where a strain nearly closes r²SCAN's gap. The moduli are Hill's means at 0 K. The DFT code relaxes the crystal and each strained cell's atoms, and gives the stresses. Our own scripts combine them and fit the constants."}, "notes": ["The DFT code strained the relaxed crystal in PBE0. Its stresses are corrected for a coarse k-mesh by runs of r²SCAN."], "structure": {"cell": {"a": 9.51, "b": 8.383, "c": 5.222, "beta": 110.52}, "sites": [["Li", "4e", 0, 0.2296, 0.25], ["Al", "4e", 0, 0.5937, 0.25], ["Si", "8f", 0.2066, 0.0934, 0.7422], ["O", "8f", 0.1093, 0.4172, 0.1413], ["O", "8f", 0.1347, 0.2667, 0.7008], ["O", "8f", 0.1449, 0.0165, 0.4366]], "relaxed_in": "PBE0", "starting_structure": "a measured one from the Crystallography Open Database"}, "values": {"bulk_modulus_in_GPa": 144, "shear_modulus_in_GPa": 83, "Young's_modulus_in_GPa": 209}, "notes_on_the_results": {"notes": ["Elastic constants in GPa (atoms relaxed under strains of about 1%, x along a and y in the plane of a and b): C₁₁ = 225, C₁₂ = 95.0, C₁₃ = 106, C₂₂ = 223, C₂₃ = 90.3, C₃₃ = 280, C₄₄ = 103, C₅₅ = 103, C₆₆ = 79.1, C₁₅ = 33.1, C₂₅ = 2.8, C₃₅ = −16.6, C₄₆ = 3.4.", "A polycrystal, by Hill's mean: bulk modulus 144 GPa, shear modulus 82.9 GPa, Young's modulus 209 GPa, Poisson's ratio 0.26.", "Held at the hybrid's lattice and not its own, and with its atoms relaxed, r²SCAN gives a bulk modulus of 147 GPa and a shear modulus of 84.9 GPa."]}, "run_times": {"this_calculation": ["r²SCAN relaxation in a fixed cell for the elastic constants, 9 runs (20 atoms, 96 k-points): from 18 s (7 steps) to 97 s (8 steps) on 16 vCPUs, summing to 7.6 min.", "PBE0 relaxation in a fixed cell for the elastic constants, 8 runs (20 atoms, 18 k-points): from 82 s to 5.0 min (both of those: 7 steps) on 16 vCPUs, summing to 28 min.", "r²SCAN single point for the elastic constants, 12 runs (20 atoms): from 5 s (18 k-points) to 14 s (96 k-points) on 4 vCPUs, summing to 88 s.", "r²SCAN single point for the elastic constants, 4 runs (20 atoms, 96 k-points): 4 to 6 s each on 16 vCPUs, summing to 20 s.", "Together these used 9.6 vCPU-hours."]}}